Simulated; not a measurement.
{"formula": "Pt2Cu3Ga8", "space_group": "Cmmm", "property": "electric field gradients and quadrupole couplings", "method": {"name": "r²SCAN", "program": "dft", "known_error": "In our tests on 74 crystals, 83 quadrupole couplings of various elements lay typically 10% from the measured ones, and within 25% four times in five, though small ones can be far off."}, "notes": ["Spin–orbit coupling is left out, which can move the gradients at and beside Pt. In our tests it moved some heavy elements' by next to nothing, and Bi's in Bi₂Se₃ by over half."], "caution": "Some of these results are doubtful; see the notes after them.", "values": {"sites": null}, "structure": {"cell": {"a": 8.174, "b": 12.706, "c": 3.976}, "sites": [["Pt", "4i", 0, 0.274, 0], ["Cu", "2a", 0, 0, 0], ["Cu", "4h", 0.2181, 0, 0.5], ["Ga", "4j", 0, 0.1456, 0.5], ["Ga", "4j", 0, 0.3986, 0.5], ["Ga", "8p", 0.2359, 0.13, 0]], "relaxed_in": "r²SCAN", "starting_structure": "a calculated one from the Alexandria database"}, "ground_state": {"method": "r²SCAN", "program": "dft", "energy_above_hull_meV_per_atom": 52, "magnetic_order": "none"}, "notes_on_the_results": {"notes": ["The gradients are for atoms at rest. Vzz is the tensor's principal value of largest size, in 10²¹ V/m², and η its asymmetry. A site's number counts its element's sites in the structure's order. None is given as a value, since a gradient at Pt didn't settle.", "The gradient at Pt didn't settle, since its Vzz of about −3.72 changes by 1.18 on a coarser mesh of k-points.", "Vzz at other sites: Cu1 +3.36, Cu2 −0.87, Ga1 +2.89, Ga2 +4.33 (with η = 0.98, so of unsure sign), Ga3 −6.17.", "At another element's site that isn't called unsure, a coarser mesh of k-points may change the gradient by up to a quarter, or by 0.04 × 10²¹ V/m² where it is small."]}, "run_times": {"this_property": ["r²SCAN single point with electric field gradients, 2 runs (13 atoms, 800 eV cutoff): 37 s (936 k-points) and 38 s (432 k-points) on 16 vCPUs."]}}